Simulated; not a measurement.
{"series": "Selective deposition: TaCl₅ [tantalum pentachloride], after SiMe₃(NMe₂) [(dimethylamino)trimethylsilane], on two surfaces. The first is each member in turn, and the second is amorphous SiO₂ with 4.1 OH per nm²", "what_changes": "the first surface", "about": "These values are gathered from the members' own records, and the series may have further members that aren't given here. A pair of members is compared in the methods that have both. The methods disagree on it if two put it in opposite orders, each by more than any stated margin, and it's otherwise too close to tell if one is within that margin. Signs are counted likewise. A percentage is null where the mean size is within the margin. Agreement between methods doesn't show that they're right.", "quantities": [{"quantity": "the inhibitor's binding energy on the first clean surface less that on the second, in eV, which is negative where the first binds it more strongly", "methods_and_checks": ["Plane-wave PAW DFT, on periodic slabs. Learned potentials quenched any glass and proposed the poses and paths, and r²SCAN+rVV10 refined the lowest, so it gives the structures, bond lengths and charges. The other functionals' energies are single points on those structures, with hybrids only where the slab has a gap. A lower pose or path may exist, and only a few sorts of first reaction were searched. This method's transition states missed our check against measurements: r²SCAN+rVV10 put 18 of 19, mostly of small molecules on silicon and metals, lower against the gas than experiments do, and was off by 0.38 eV on average (76% of their mean size, or 3.7 decades in a rate at 250 °C), and rev-vdW-DF2 by 0.30 eV (59%). A second check judged r²SCAN+rVV10's mean errors by pass marks that we fixed beforehand. Its measurements are mostly of small molecules, and its desorptions mostly of weakly bound ones, near 200 K. The 55 free-energy barriers to desorption from metals were 22% off, mostly too high, which passes, but is no better than guessing one value for all (rev-vdW-DF2 was 30% off, mostly too low, and misses). Without Au and Ag r²SCAN+rVV10's error is 32%, which would miss. The 31 on bare oxides and graphite were 18% off, which passes (rev-vdW-DF2 was 29% off, and misses). The 20 prefactors of desorption were 1.5 decades off, mostly too high, which only just passes, but is no better than guessing one value for all. The 16 free-energy barriers to a first reaction on metals were 26% off, mostly too low, which misses (rev-vdW-DF2 was 26% off, mostly too low, and misses). The 14 free-energy barriers to a layer's decomposition on metals were 51% off, mostly too high, which misses, and is no better than guessing one value for all (rev-vdW-DF2 was 50% off, and misses). The worst was four times too high, in a perfect layer that left its fragments no free site, and 3 more layers gave no value. The 10 chances that a precursor reacts at a collision were 4.2 decades off, too high in 8, which misses, and is no better than guessing one value for all (rev-vdW-DF2 was 4.0 decades off, too high in 8, and misses). About half of those references are our estimates from the dose that saturates a face, whereas the calculation is for its best site. The 12 chances that H₂ or CH₄ reacts at a collision with a metal were 1.6 decades off, too high in 12, which passes (rev-vdW-DF2 was 1.0 decades off, too high in 10, and passes). The 43 full layers' densities were 27% off, which misses. On metals the outcome was right for 42 of 43 molecules that react on heating, and 18 of 27 that leave whole, which misses. Another 5 of its slowest cases hadn't ended. No rate was checked for a precursor of Mo, Ru or Hf, on a native oxide, or for any precursor on a layer. These are calculated steps on ideal slabs, and no forecast of whether or where a film grows, even where the methods agree. A rule that we built on such steps called 22 of 50 published cases of selective deposition rightly (44%), where always saying “no selectivity” gets 25."], "members": [{"member": "bare Cu(111)", "r²SCAN+rVV10": 0.15, "rev-vdW-DF2": 0.4, "optB88-vdW": 0.49}, {"member": "bare Mo(110)", "r²SCAN+rVV10": -0.25, "rev-vdW-DF2": -0.04, "optB88-vdW": 0.15}, {"member": "bare Ru(0001)", "r²SCAN+rVV10": -0.37, "rev-vdW-DF2": -0.04, "optB88-vdW": 0.14}, {"member": "bare W(110)", "r²SCAN+rVV10": -0.3, "rev-vdW-DF2": -0.05, "optB88-vdW": 0.16}], "agreement": {"margin": 0.05, "all methods": {"on_each_member's_sign": {"agree": 1, "disagree": 3}, "on_each_pair's_order": {"agree": 3, "disagree": 0, "too_close_to_tell": 3}}, "rev-vdW-DF2 against r²SCAN+rVV10": {"on_each_member's_sign": {"agree": 1, "disagree": 0, "too_close_to_tell": 3}, "on_each_pair's_order": {"agree": 3, "disagree": 0, "too_close_to_tell": 3}, "mean_difference": 0.26, "mean_absolute_difference_as_percent_of_the_mean_size": 97.2, "mean_absolute_difference_in_changes_between_members_as_percent_of_their_mean_size": 22.4}, "optB88-vdW against r²SCAN+rVV10": {"on_each_member's_sign": {"agree": 1, "disagree": 3}, "on_each_pair's_order": {"agree": 3, "disagree": 0, "too_close_to_tell": 3}, "mean_difference": 0.427, "mean_absolute_difference_as_percent_of_the_mean_size": 159.8, "mean_absolute_difference_in_changes_between_members_as_percent_of_their_mean_size": 35.4}}}]}